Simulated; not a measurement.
{"formula": "Mn3Ir", "space_group": "Pm-3m", "property": "relaxed structure and ground state", "method": {"name": "r²SCAN", "program": "VASP 6.6.1", "in_general": "The crystal is relaxed with density functional theory in VASP, a plane-wave PAW code, using r²SCAN, a meta-GGA functional, with spin. DFT starts from a learned potential's guess (PET-MAD or PET-OMat) where that lies near the starting structure, and from the starting structure too where the guess goes far. A few collinear magnetic orders are tried wherever a moment survives, and the relaxation keeps the starting symmetry unless such an order lowers it. All this is at 0 K, for perfectly ordered crystals, without zero-point energy, spin–orbit coupling, a Hubbard U or long-range dispersion forces. VASP gives the energies, forces and stresses, and our own optimiser moves the atoms and the cell, with the stress corrected for the finite cutoff.", "caveats": ["In our tests r²SCAN made most magnetic metals' net moments too large, a few by over half. A weak moment can be several times too large, and even a large one may not be real."]}, "notes": ["In our tests r²SCAN made most magnetic metals' net moments too large, a few by over half. A weak moment can be several times too large, and even a large one may not be real."], "caution": "Some of these results are doubtful; see the notes after them.", "structure": {"cell": {"a": 3.821}, "sites": [["Mn", "3c", 0, 0.5, 0.5], ["Ir", "1a", 0, 0, 0]], "relaxed_in": "r²SCAN", "starting_structure": "a calculated one from the Alexandria database", "before_relaxation": {"space_group": "Pm-3m", "cell": {"a": 3.694}, "sites": [["Mn", "3c", 0, 0.5, 0.5], ["Ir", "1a", 0, 0, 0]]}}, "values": {"volume_Å3_per_atom": 13.94, "density_g_per_cm3": 10.63, "formation_energy_eV_per_atom": -0.363, "cohesive_energy_eV_per_atom": 4.56, "band_gap_eV": 0.0, "magnetic_order": "ferrimagnetic", "net_spin_moment_μB_per_formula_unit": 3.72, "largest_atomic_spin_moment_μB": 3.75}, "notes_on_the_results": {"notes": ["Relaxed Mn₃Ir: space group Pm-3m, 4 atoms in the primitive cell, 13.94 Å³ per atom, 10.63 g/cm³", "Neighbours: Mn has 8 Mn at 2.70 Å and 4 Ir at 2.70 Å [cuboctahedron]. Ir has 12 Mn at 2.70 Å [cuboctahedron]. The shortest Ir–Ir distance is 3.82 Å.", "Formation energy: −0.363 eV per atom, from antiferromagnetic δ-Mn (space group Im-3m, lower in r²SCAN than its usual form) and fcc Ir (space group Fm-3m).", "Cohesive energy: 4.56 eV per atom, from free atoms. The elements' own are Mn 3.23, Ir 7.09. These all leave out spin–orbit coupling, which usually lowers a free atom's energy more than a bound one's, and so would probably lower the crystal's cohesive energy by up to about 0.18 eV per atom.", "Magnetism: ferrimagnetic, with a net moment of 3.72 μB per formula unit (μ₀M = 0.778 T). Spins are opposed in 2/3 of the Mn–Mn pairs at 2.70 Å and in none at 3.82 Å. The moments within atomic spheres, whose radii are about 0.4 of each atom's shortest bond and so grow with it, are Mn 3.66 and −3.75; Ir 0.15 μB.", "This is the lowest state found from six collinear starts. On the structure relaxed from parallel spins, rougher runs with fewer k-points give the states these energies in meV per Mn, by the share of Mn–Mn pairs that are opposed: this order (2/3 at 2.77 Å and none at 3.92 Å), −341; 1/3 at 2.77 Å and 1/3 at 3.92 Å, −292; 2/3 at 2.77 Å and 1/3 at 3.92 Å, −280; half at 2.77 Å and all at 3.92 Å, −185; parallel, 0. With each relaxed and with the full k-points, this state lies 395 meV per Mn below parallel spins.", "By our own fit to the orders' energies, the couplings compete. So a non-collinear order, which this search leaves out, is likely to be lower.", "This order strains the crystal by up to 2.2%, which is averaged out in the structure above.", "Band gap (r²SCAN): none, so it is a metal. The density of states at the Fermi level, averaged over about 0.1 eV, is 0.37 per eV per atom. Its spin polarisation is 36%, in favour of the minority spin."]}, "run_times": {"this_calculation": ["VASP, r²SCAN single point, 9 runs (spin-polarised, light settings): from 28 s (4 atoms, 5×5×5 k-mesh) to 6.6 min (8 atoms, 6×6×6 k-mesh) on 4 vCPUs, summing to 25 min.", "The learned potential PET-OMat, finite-difference Hessian to precondition DFT's relaxation, 6 runs: from 7 s to 8 s (both of those: 4 atoms) on 4 vCPUs (Intel Xeon), summing to 45 s.", "VASP, r²SCAN relaxation, 2 runs (4 atoms, 500 k-points, spin-polarised): 4.0 min (3 steps) and 5.2 min (5 steps) on 4 vCPUs (Intel Xeon).", "VASP, r²SCAN relaxation, 4 runs (spin-polarised): from 5.5 min (4 atoms, 2,048 k-points, 3 steps) to 18 min (8 atoms, 6×6×6 k-mesh, 5 steps) on 16 vCPUs (AMD EPYC), summing to 42 min.", "VASP, r²SCAN single point with band energies (4 atoms, 1,936 k-points, bands at 193 k-points, spin-polarised): 4.5 min on 16 vCPUs (Intel Xeon).", "Together these used 15 vCPU-hours."]}}